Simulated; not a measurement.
{"material": "amorphous SiO₂/largely crystalline HfO₂ with an oxide layer of 75% Ga and 25% Ti", "family": "dipole layers between amorphous silica and largely crystalline hafnia", "design": {"dopant": "Ga", "codopant": "Ti", "share": 25}, "added_cations_1e14_per_cm2": {"Ga": 5.44, "Ti": 1.81}, "method": "Learned potentials made this structure. NEP89 quenched the two films, and PET-MAD relaxed them, and then, with every mass set to 25 u, melted the middle of the stack at 5000 K, held it at 3200 K for 4.5 ps, cooled it to 1400 K in 9 ps and then to 100 K, and relaxed it. r²SCAN at 500 eV (PAW, Γ point, dipole correction) then relaxed it for up to 12 steps, towards 0.12 eV/Å. Atoms tagged 0 stayed where the potentials put them, and those tagged 2 moved as one body. The undoped stacks' and crystalline oxides' values were calculated beforehand in the DFT code, with the same PAW files. A threshold shift is the vacuum step of a blank, which is the same stack with a layer of HfO₂, less this stack's.", "check_against_measurements": "This method missed its check: for six elements, differences between mean shifts were 0.32 V off, where 0.25 was allowed and predicting no change gives 0.44. That supports a large change's direction, and not its size. The other quantities are unchecked. No measured shift was compared for Ga. Measured with Ti alone, in other stacks: about +0.25 V for 1 nm of its oxide (Maeng et al., Applied Physics Letters 96, 082905, 2010).", "limits": "There is no silicon channel, gate metal or fixed charge, and the layer was put at the interface by hand. The potentials have no explicit long-range electrostatics. PET-MAD's energies favour large dipoles more than r²SCAN's do, so it probably exaggerates differences between layers. The slab's free faces can set its gap. The melt's height is fixed by an assumed volume for each oxide, which the added thickness mostly repeats.", "note": "This is one small glass. Its step scatters from glass to glass by 0.6 to 1.2 V, depending on the layer, so only the mean of many is a prediction. A state's shares are as the DFT code divides it among the atoms, and another division would give other shares.", "zero_of_the_shifts": "The blank only adds HfO₂ to HfO₂, which should shift nothing, yet its vacuum step lies 0.26 ± 0.05 V from that of the stack with no layer, for an unknown cause. So the zero of these shifts is unsure by about that much, and those from the blank were mostly more negative than the measured ones.", "threshold_shift_of_all_cells_V": {"mean": 0.077, "standard_error": 0.066, "cells": 128, "mean_from_the_stack_with_no_layer": 0.342}, "r2SCAN": {"vacuum_step_hafnia_less_silica_eV": -1.142, "slab_gap_eV": 3.303, "highest_filled_state_shares": {"Si": 0.0, "O": 0.95, "Hf": 0.04, "Ga": 0.01, "Ti": 0.0}, "lowest_empty_state_shares": {"Si": 0.0, "O": 0.2, "Hf": 0.05, "Ga": 0.01, "Ti": 0.74}, "threshold_shift_V": -0.833, "largest_force_left_eV_per_angstrom": 0.094, "dopants": {"Ga": {"effective_coordination_number": 3.95, "oxygen_bond_angstrom": 1.87, "share_of_its_oxygens_on_Si": 0.48, "share_of_its_oxygens_on_Hf": 0.52}, "Ti": {"effective_coordination_number": 4.31, "oxygen_bond_angstrom": 1.844, "share_of_its_oxygens_on_Si": 0.33, "share_of_its_oxygens_on_Hf": 0.78}}, "Si_O_Si_bridges": 40, "oxygens_on_one_Si": 16, "O_O_bonds": 0}, "structure_from_the_learned_potentials": {"cell_angstrom": [10.5, 10.5, 29.0], "elements": "Si Si O O O Si O Si Si O O Si O O Si O O O O O O Si O O Si Si Si Si O O O Si O O O O Si O Si O O O O O Si O O O Si O O Si O Si O O Si O O O Si O Si O O O O O Si O Si O O O O Hf O Hf O Hf O O Hf O Hf Hf O O Hf O O O Hf O Hf O Hf O O O Hf O Hf O Hf Hf O Hf O O O O O O O O O O O O Hf O O O O Hf Hf O O Hf O O O Hf Hf Hf O Hf O O Hf O O O O O O O O O Ga Ti O O Ga O Ti O O O O Ga Ga Ga Ga", "tags": "011011000100011110110110101111011001110111111100100100111010000011000100212111112222122221121212211111221112212111212121221212121222212221112211111111111111111111111", "positions_angstrom": [[5.265, 9.789, 6.33], [7.467, 5.824, 9.342], [6.835, 2.287, 18.598], [4.364, 3.748, 6.735], [8.522, 5.21, 10.403], [2.054, 5.891, 12.008], [2.082, 4.79, 7.386], [4.171, 7.804, 8.344], [0.012, 1.104, 7.057], [5.648, 10.3, 10.883], [4.382, 6.175, 8.063], [0.307, 8.926, 6.066], [2.952, 1.602, 7.54], [2.44, 4.275, 15.876], [0.118, 7.857, 11.058], [6.948, 4.542, 14.681], [5.154, 7.989, 12.141], [5.263, 8.869, 7.708], [8.164, 2.694, 9.554], [0.77, 9.307, 11.34], [6.665, 4.502, 8.856], [4.586, 9.108, 11.147], [1.786, 2.928, 9.275], [0.81, 10.486, 6.169], [0.432, 10.307, 12.593], [8.231, 9.89, 6.303], [8.85, 6.752, 13.282], [6.252, 6.89, 11.829], [10.006, 3.327, 11.321], [1.476, 1.056, 12.331], [0.596, 0.721, 8.555], [5.547, 4.956, 14.023], [3.213, 4.987, 11.309], [3.448, 6.298, 5.694], [4.139, 8.991, 5.404], [9.444, 0.321, 12.537], [2.874, 0.726, 11.638], [5.96, 3.027, 11.059], [2.056, 1.378, 8.873], [3.36, 9.732, 12.025], [9.498, 8.041, 9.89], [8.818, 6.973, 14.903], [6.499, 6.788, 10.219], [5.09, 3.928, 17.208], [9.305, 3.853, 9.976], [4.003, 1.809, 12.051], [1.498, 8.148, 5.275], [10.365, 4.466, 8.862], [10.174, 4.054, 12.766], [6.758, 9.815, 5.644], [2.825, 8.132, 7.485], [6.532, 3.062, 9.525], [8.307, 6.558, 8.155], [2.994, 7.885, 5.878], [4.03, 8.27, 9.868], [2.834, 0.622, 10.019], [5.663, 2.412, 17.366], [8.932, 0.849, 6.694], [1.186, 6.652, 10.805], [9.318, 9.075, 5.376], [3.603, 5.219, 6.955], [0.397, 2.699, 6.947], [4.455, 2.186, 7.342], [5.073, 0.924, 6.505], [2.537, 7.024, 13.039], [1.093, 4.814, 12.819], [5.297, 2.321, 8.741], [10.45, 8.149, 7.484], [1.056, 3.74, 8.055], [7.541, 7.37, 12.632], [9.045, 8.014, 8.314], [8.076, 9.159, 7.736], [2.133, 5.616, 23.666], [9.896, 8.783, 16.597], [9.128, 5.616, 23.662], [5.97, 8.663, 18.307], [10.046, 7.521, 12.556], [3.907, 5.661, 19.653], [0.35, 4.033, 18.133], [9.32, 8.412, 18.563], [9.121, 2.807, 23.722], [2.127, 0.366, 23.672], [0.379, 1.658, 23.3], [0.383, 0.404, 21.716], [8.341, 4.949, 15.914], [9.135, 9.495, 22.202], [9.133, 0.367, 23.673], [0.378, 3.13, 21.913], [3.88, 6.906, 23.298], [7.755, 10.084, 17.988], [0.295, 6.845, 17.814], [5.63, 8.056, 23.725], [7.342, 5.888, 19.563], [5.626, 0.366, 23.658], [0.284, 0.182, 16.11], [7.388, 0.399, 21.716], [2.131, 4.244, 22.194], [5.523, 7.017, 19.459], [2.212, 4.495, 20.076], [3.98, 8.813, 17.901], [9.043, 3.125, 18.47], [5.901, 9.792, 19.951], [9.126, 4.241, 22.196], [7.366, 5.652, 21.716], [0.679, 3.448, 16.125], [7.398, 0.66, 19.699], [4.42, 1.402, 17.569], [5.623, 4.246, 22.198], [2.133, 2.808, 23.722], [1.271, 1.708, 15.471], [2.13, 8.058, 23.724], [10.372, 5.284, 15.639], [3.668, 9.644, 14.66], [9.124, 1.756, 19.975], [7.385, 8.376, 21.913], [0.784, 9.29, 19.119], [5.626, 5.614, 23.676], [1.981, 9.921, 16.906], [3.868, 0.397, 21.71], [10.351, 1.21, 17.87], [5.631, 9.488, 22.195], [5.623, 2.806, 23.722], [9.255, 6.894, 19.861], [3.881, 8.373, 21.905], [9.072, 3.163, 16.398], [3.875, 1.657, 23.292], [3.917, 10.296, 16.452], [3.877, 3.12, 21.897], [5.644, 4.593, 20.06], [7.38, 6.906, 23.3], [0.383, 8.376, 21.903], [0.385, 5.654, 21.711], [7.373, 3.126, 21.903], [0.506, 5.594, 19.578], [0.383, 6.91, 23.294], [2.132, 9.494, 22.196], [3.884, 5.65, 21.714], [2.096, 8.086, 17.974], [6.487, 1.878, 16.093], [1.791, 7.561, 15.74], [7.376, 1.66, 23.294], [9.135, 8.056, 23.725], [7.571, 7.438, 18.058], [4.556, 3.734, 13.759], [8.853, 0.484, 15.298], [9.104, 4.437, 20.056], [0.845, 9.606, 14.046], [8.987, 9.731, 20.101], [7.835, 4.843, 17.858], [5.88, 9.56, 16.396], [5.898, 1.263, 11.941], [3.916, 5.07, 16.357], [3.406, 6.182, 17.699], [6.939, 1.517, 13.322], [7.293, 0.246, 16.208], [5.79, 5.487, 12.483], [0.068, 7.147, 15.92], [9.912, 2.943, 13.914], [4.853, 5.995, 15.071], [9.009, 5.163, 13.045], [2.147, 7.021, 19.716], [4.281, 3.697, 11.957], [8.686, 1.486, 13.695], [2.438, 8.494, 14.07], [10.489, 0.446, 19.649]]}, "structure_after_r2SCAN": {"cell_angstrom": [10.5, 10.5, 29.0], "elements": "Si Si O O O Si O Si Si O O Si O O Si O O O O O O Si O O Si Si Si Si O O O Si O O O O Si O Si O O O O O Si O O O Si O O Si O Si O O Si O O O Si O Si O O O O O Si O Si O O O O Hf O Hf O Hf O O Hf O Hf Hf O O Hf O O O Hf O Hf O Hf O O O Hf O Hf O Hf Hf O Hf O O O O O O O O O O O O Hf O O O O Hf Hf O O Hf O O O Hf Hf Hf O Hf O O Hf O O O O O O O O O Ga Ti O O Ga O Ti O O O O Ga Ga Ga Ga", "tags": "011011000100011110110110101111011001110111111100100100111010000011000100212111112222122221121212211111221112212111212121221212121222212221112211111111111111111111111", "positions_angstrom": [[5.265, 9.789, 6.33], [7.505, 5.799, 9.357], [7.029, 1.99, 18.638], [4.364, 3.748, 6.735], [8.545, 5.145, 10.412], [2.096, 5.707, 11.964], [2.082, 4.79, 7.386], [4.171, 7.804, 8.344], [0.012, 1.104, 7.057], [5.743, 10.207, 10.864], [4.382, 6.175, 8.063], [0.307, 8.926, 6.066], [2.952, 1.602, 7.54], [2.666, 3.954, 15.909], [0.159, 7.703, 11.047], [7.055, 4.37, 14.69], [5.24, 7.916, 12.172], [5.263, 8.869, 7.708], [8.182, 2.664, 9.473], [0.891, 9.108, 11.354], [6.665, 4.502, 8.856], [4.684, 9.023, 11.157], [1.786, 2.926, 9.27], [0.81, 10.486, 6.169], [0.563, 10.1, 12.613], [8.231, 9.89, 6.303], [8.938, 6.551, 13.331], [6.323, 6.794, 11.897], [10.024, 3.2, 11.268], [1.552, 0.894, 12.365], [0.596, 0.721, 8.555], [5.662, 4.79, 14.024], [3.27, 4.823, 11.27], [3.448, 6.298, 5.694], [4.139, 8.991, 5.404], [9.558, 0.068, 12.567], [2.942, 0.635, 11.629], [6.043, 2.941, 11.051], [2.056, 1.378, 8.873], [3.454, 9.654, 12.01], [9.538, 7.98, 9.887], [9.002, 6.685, 14.96], [6.593, 6.763, 10.288], [5.297, 3.667, 17.269], [9.322, 3.796, 9.955], [4.091, 1.7, 12.036], [1.498, 8.148, 5.275], [10.365, 4.466, 8.862], [10.24, 3.85, 12.742], [6.758, 9.815, 5.644], [2.825, 8.132, 7.485], [6.559, 3.042, 9.499], [8.307, 6.558, 8.155], [2.994, 7.885, 5.878], [4.082, 8.208, 9.883], [2.834, 0.608, 10.013], [5.858, 2.135, 17.415], [8.932, 0.849, 6.694], [1.195, 6.467, 10.784], [9.318, 9.075, 5.376], [3.603, 5.219, 6.955], [0.397, 2.699, 6.947], [4.455, 2.186, 7.342], [5.073, 0.924, 6.505], [2.605, 6.834, 12.987], [1.163, 4.612, 12.786], [5.297, 2.321, 8.741], [10.45, 8.149, 7.484], [1.056, 3.74, 8.055], [7.574, 7.181, 12.806], [9.045, 8.014, 8.314], [8.076, 9.159, 7.736], [2.36, 5.289, 23.695], [10.094, 8.48, 16.633], [9.356, 5.289, 23.691], [6.157, 8.369, 18.342], [10.064, 7.352, 12.533], [4.139, 5.329, 19.679], [0.571, 3.716, 18.166], [9.531, 8.097, 18.601], [9.349, 2.479, 23.751], [2.355, 0.038, 23.701], [0.607, 1.33, 23.329], [0.611, 0.077, 21.745], [8.537, 4.59, 15.881], [9.363, 9.168, 22.231], [9.361, 0.04, 23.702], [0.606, 2.803, 21.942], [4.108, 6.578, 23.327], [7.95, 9.798, 18.017], [0.515, 6.538, 17.849], [5.858, 7.728, 23.754], [7.566, 5.575, 19.58], [5.854, 0.038, 23.687], [0.453, -0.118, 16.122], [7.616, 0.071, 21.744], [2.359, 3.916, 22.223], [5.718, 6.696, 19.464], [2.436, 4.171, 20.1], [4.171, 8.53, 17.93], [9.26, 2.812, 18.494], [6.12, 9.478, 19.988], [9.353, 3.914, 22.225], [7.594, 5.325, 21.745], [0.899, 3.158, 16.173], [7.606, 0.356, 19.734], [4.599, 1.137, 17.592], [5.851, 3.918, 22.227], [2.36, 2.48, 23.752], [1.413, 1.421, 15.466], [2.358, 7.731, 23.753], [10.57, 4.972, 15.656], [3.844, 9.354, 14.679], [9.334, 1.448, 20.006], [7.612, 8.049, 21.942], [1.008, 8.992, 19.16], [5.853, 5.286, 23.705], [2.164, 9.615, 16.907], [4.096, 0.069, 21.74], [10.549, 0.899, 17.897], [5.859, 9.16, 22.224], [5.851, 2.479, 23.752], [9.482, 6.578, 19.893], [4.109, 8.045, 21.934], [9.292, 2.834, 16.415], [4.103, 1.329, 23.321], [4.102, 10.014, 16.47], [4.105, 2.793, 21.926], [5.879, 4.277, 20.09], [7.607, 6.578, 23.329], [0.611, 8.049, 21.932], [0.612, 5.326, 21.74], [7.601, 2.799, 21.932], [0.738, 5.284, 19.613], [0.611, 6.582, 23.323], [2.36, 9.166, 22.225], [4.112, 5.322, 21.743], [2.305, 7.797, 18.017], [6.686, 1.615, 16.134], [1.958, 7.272, 15.72], [7.604, 1.332, 23.323], [9.363, 7.728, 23.754], [7.776, 7.156, 18.14], [4.683, 3.562, 13.746], [9.011, 0.205, 15.304], [9.314, 4.119, 20.077], [1.003, 9.388, 14.054], [9.202, 9.422, 20.128], [8.084, 4.568, 17.841], [6.059, 9.284, 16.439], [5.993, 1.169, 11.927], [4.114, 4.798, 16.392], [3.578, 5.883, 17.733], [7.064, 1.37, 13.294], [7.475, -0.03, 16.252], [5.828, 5.37, 12.487], [0.26, 6.832, 15.963], [9.989, 2.728, 13.879], [4.956, 5.796, 15.096], [9.091, 4.967, 13.056], [2.36, 6.708, 19.753], [4.376, 3.588, 11.95], [8.797, 1.236, 13.711], [2.575, 8.254, 14.081], [10.706, 0.142, 19.675]]}, "run_times": ["melt and quench of 2 cells with the learned potential PET-MAD, 64 runs (165 atoms): 2,139 to 5,651 s each on 4 vCPUs (AMD EPYC, Intel Xeon).", "r²SCAN relaxation, 128 runs (165 atoms): 107 to 778 s each on 16 vCPUs (AMD EPYC, Intel Xeon).", "HSE06 single point, 4 runs (165 atoms): 545 to 797 s each on 16 vCPUs (AMD EPYC)."]}